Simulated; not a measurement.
{"formula": "VIrCuGa", "space_group": "F-43m", "property": "effective masses", "method": {"name": "r²SCAN without spin–orbit coupling or phonons, as the bare bands' conductivity masses, averaged over each edge's carriers at 300 K", "program": "The DFT code and BoltzTraP2 26.3.1", "known_error": "Our tests don't cover masses that fail their checks, or that are from a gap under 0.1 eV."}, "notes": ["Carrier masses, by BoltzTraP2 on the DFT code's bands in r²SCAN without spin–orbit coupling, whose gap is 0.10 eV. They are averaged over the carriers in all of a band edge's valleys at 300 K, with one relaxation time. The figures in these notes are only a guide, and aren't given as values.", "The remaining notes are on the crystal's structure and ground state.", "In an intermetallic compound, boride, carbide or silicide of a transition metal, the gap in r²SCAN can be too wide as well as too narrow."], "caution": "Some of these results are doubtful; see the notes after them.", "structure": {"cell": {"a": 5.973}, "sites": [["V", "4a", 0, 0, 0], ["Ir", "4c", 0.25, 0.25, 0.25], ["Cu", "4d", 0.75, 0.75, 0.75], ["Ga", "4b", 0.5, 0.5, 0.5]], "relaxed_in": "r²SCAN", "starting_structure": "a calculated one from the Alexandria database"}, "values": {"electron_mass_mₑ": null, "hole_mass_mₑ": null}, "ground_state": {"method": "r²SCAN", "program": "dft", "energy_above_hull_meV_per_atom": 74, "magnetic_order": "none"}, "notes_on_the_results": {"notes": ["Electrons, whose edge lies at X: 0.67 mₑ in all directions. Their density-of-states mass, with all bands and valleys, is 1.38 mₑ. At the edge's own wavevector, the next band lies 0.58 eV higher. Among the states within 0.1 eV of the edge, that vertical distance falls to about 0.48 eV.", "Holes, whose edge lies at L: 1.40 mₑ in all directions. Their density-of-states mass, with all bands and valleys, is 5.71 mₑ. Two bands meet at the edge, to within 5 meV.", "With a gap under 0.1 eV the masses are unsure, since a slight error in the levels could close it, or change a light mass greatly."]}, "run_times": {"this_property": ["r²SCAN single point with band energies, 6 runs (4 atoms, 9×9×9 k-mesh): from 5 s (bands at 45 k-points) to 11 s (bands at 247 k-points) on 4 vCPUs, summing to 49 s.", "BoltzTraP2, band interpolation and Boltzmann transport (4 atoms, 3 bands, 533 irreducible k-points): 38 s on 4 vCPUs (AMD EPYC).", "Together these used 5.8 vCPU-minutes."]}}